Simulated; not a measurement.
{"formula": "AuInS", "space_group": "P2_1/c", "property": "point defect", "of": {"defect": "interstitial S"}, "method": {"name": "HSE06 supercell at one k-point, with the atoms held where r²SCAN left them after a search in PBEsol, and corrected for its size", "program": "VASP 6.6.1, with our DFT code for the band gap and the permittivities, and pydefect 0.10.1 for the correction"}, "notes": ["Charges from 0 to −2 were calculated, in a supercell of 48 atoms whose images lie 9.9 Å apart. There, at one mean-value k-point, away from Γ, VASP relaxed nine defect structures with PBEsol, and then, with r²SCAN, the best at each charge that the defect held. A relaxation stops, often at its first step in the second functional, once it is predicted to gain under 4 meV more in the first or 8 meV in the second, and that gain is counted. One that runs out of steps may have up to 50 meV left. The size correction (after Kumagai and Oba) uses a static permittivity of 12 to 25 by axis.", "VASP then ran HSE06 on one of the defect's structures and on the perfect cell, with the atoms held. Those are the states that were stable in r²SCAN or might become so, and the hybrid hasn't tested any other charge. The valence-band top is the perfect cell's highest level, moved by r²SCAN's step from its k-point to the true top, and the gap of 1.4 eV is HSE06's by our DFT code. These values leave out spin–orbit coupling, which hardly changes the ground state's gap.", "Only its likeliest places were calculated, so a lower one may have been missed. Only the nearest neighbours are listed, so longer bonds may be left out.", "The remaining notes are on the crystal's structure and ground state.", "The gap in r²SCAN is typically 20 to 30% too narrow, by our tests."], "values": {"host_band_gap_eV": 1.39, "stable_charges": [0], "further_charges_may_be_stable": true, "transition_levels": []}, "structure": {"cell": {"a": 6.608, "b": 6.419, "c": 7.206, "beta": 114.58}, "sites": [["Au", "4e", 0.2342, 0.2417, 0.2561], ["In", "4e", 0.3674, 0.6139, 0.1963], ["S", "4e", 0.1397, 0.6263, 0.8017]], "relaxed_in": "r²SCAN", "starting_structure": "a calculated one from the Alexandria database"}, "ground_state": {"method": "r²SCAN", "program": "our DFT code", "energy_above_hull_meV_per_atom": 42, "magnetic_order": "none"}, "notes_on_the_results": {"notes": ["The defect is neutral at every Fermi level, with no level found in the gap. No positive state was found to be stable in the gap. No negative state was found to be stable in the gap.", "Counting from the valence-band top, the study from r²SCAN's energies, in the same gap, has no level in the gap.", "At a charge of 0, it has 1 Au at 2.37 Å and 2 In at 2.44 to 2.47 Å, and one Au atom has moved 1.6 Å away from it.", "No run was made at a positive charge, since the search stops where PBEsol shows no level of the defect's own for more holes, so such a state isn't ruled out."], "on_the_method": {"known_error": "This sort of defect wasn't checked systematically, but donors' levels deeper than 0.1 eV were 0.3 eV from measured ones on average, and anion vacancies' 0.5 eV."}}, "run_times": {"this_property": ["Our DFT code, r²SCAN single point (12 atoms, 36 k-points): 12 s on 4 vCPUs (Intel Xeon).", "Our DFT code, HSE06 single point with band energies (12 atoms, 64 k-points, bands at 7 k-points): 3.3 min on 16 vCPUs (AMD EPYC).", "Our DFT code, r²SCAN single point with band energies (12 atoms, 80 k-points, bands at 4 k-points): 20 s on 4 vCPUs (Intel Xeon).", "Our DFT code, r²SCAN DFPT Γ-point phonons, permittivity and Born charges with their ground state (12 atoms, 90 k-points, 7×7×7 k-mesh for the density and further k-points of its own for the field's response): 2.1 min on 16 vCPUs (AMD EPYC).", "pydefect, finite-size charge corrections, 6 runs: 1 to 2 s each on 4 vCPUs (AMD EPYC), summing to 8 s.", "Its runs, timed or not, include those on the perfect crystal, and the semilocal search for the defect's structures."]}}